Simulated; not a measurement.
{"formula": "MgTiO3", "space_group": "R3c", "property": "point defect", "of": {"defect": "O vacancy"}, "method": {"name": "HSE06 supercell at one k-point, with the atoms held where r²SCAN left them after a search in PBEsol, and corrected for its size", "program": "VASP 6.6.1, with our DFT code for the band gap and the permittivities, and pydefect 0.10.1 for the correction", "known_error": "Seven anion vacancies' levels were 0.5 eV from measured ones on average."}, "notes": ["Charges from +2 to 0 were calculated, in a supercell of 80 atoms whose images lie 10.1 Å apart. There, at one mean-value k-point, away from Γ, VASP relaxed six defect structures with PBEsol, and then, with r²SCAN, the best at each charge that the defect held. A relaxation stops, often at its first step in the second functional, once it is predicted to gain under 4 meV more in the first or 8 meV in the second, and that gain is counted. One that runs out of steps may have up to 50 meV left. The size correction (after Kumagai and Oba) uses a static permittivity of 17 to 24 by axis.", "In such a compound of Ti, HSE06's gap may be too wide as well as too narrow, and the levels' depths err with it.", "The remaining notes are on the crystal's structure and ground state.", "In a wide-gap oxide of Ti, V, Nb, Ta, Mo or W, the gap in r²SCAN is typically 0 to 15% below the measured edge of absorption, by our tests."], "caution": "Some of these results are doubtful; see the notes after them.", "structure": {"cell": {"a": 5.069, "c": 13.74}, "sites": [["Mg", "6a", 0, 0, 0], ["Ti", "6a", 0, 0, 0.2141], ["O", "18b", 0.0426, 0.3465, 0.2735]], "relaxed_in": "r²SCAN", "starting_structure": "a calculated one from the Materials Cloud three-dimensional crystals database, as copied in the data set Massive Atomic Diversity"}, "values": {"host_band_gap_eV": 5.11, "stable_charges": [2, 1, 0], "further_charges_may_be_stable": true, "transition_levels": [{"charges": "+2/+1", "above_valence_band_eV": 3.75, "below_conduction_band_eV": 1.36}, {"charges": "+1/0", "above_valence_band_eV": 4.27, "below_conduction_band_eV": 0.84}]}, "ground_state": {"method": "r²SCAN", "program": "our DFT code", "energy_above_hull_meV_per_atom": 21, "magnetic_order": "none"}, "notes_on_the_results": {"notes": ["VASP then ran HSE06 on three of the defect's structures and on the perfect cell, with the atoms held. Those are the states that were stable in r²SCAN or might become so, and the hybrid hasn't tested any other charge. The valence-band top is the perfect cell's highest level, moved by r²SCAN's step from its k-point to the true top, and the gap of 5.1 eV is HSE06's by our DFT code.", "As the Fermi level rises through the gap, the defect's charge goes from +2 to +1, then 0. (+2/+1) lies 3.75 eV above the valence-band top and 1.36 eV below the conduction-band bottom. (+1/0) lies 4.27 eV above the valence-band top and 0.84 eV below the conduction-band bottom. No negative state was found to be stable in the gap.", "Counting from the valence-band top, the study from r²SCAN's energies, in the same gap, has (+2/+1) at 3.64 eV; (+1/0) at 4.14 eV.", "At a charge of +2, its 2 nearest Ti (at first 1.85 to 2.14 Å away) move by 0.1 to 0.4 Å outwards, and its 2 nearest Mg (at first 2.05 to 2.14 Å away) move about 0.2 Å outwards. At a charge of +1, with one unpaired electron and 63% of the atoms' spin on one Ti, its 2 nearest Ti (at first 1.85 to 2.14 Å away) move about 0.15 Å outwards, and its 2 nearest Mg (at first 2.05 to 2.14 Å away) move about 0.1 Å outwards. At a charge of 0, its 2 nearest Ti (at first 1.85 to 2.14 Å away) move about 0.05 Å outwards, and its 2 nearest Mg (at first 2.05 to 2.14 Å away) move by under 0.05 Å on average.", "No run was made at a negative charge, since the search stops where PBEsol shows no level of the defect's own for more electrons, so such a state isn't ruled out.", "The remaining notes are on the crystal's structure and ground state.", "The crystal lies 21 meV per atom above another structure of this formula, a measured one (COD 9003758) in space group R-3."]}, "run_times": {"this_property": ["Our DFT code, r²SCAN single point (10 atoms, 108 k-points): 6 s on 4 vCPUs (AMD EPYC).", "Our DFT code, HSE06 single point with band energies (10 atoms, 4×4×4 k-mesh, bands at 4 k-points): 18 s on 16 vCPUs (AMD EPYC).", "Our DFT code, r²SCAN single point with band energies (10 atoms, 6×6×6 k-mesh, bands at 4 k-points): 10 s on 4 vCPUs (AMD EPYC).", "Our DFT code, r²SCAN DFPT Γ-point phonons, permittivity and Born charges with their ground state (10 atoms, 108 k-points, further k-points of its own for the field's response): 14 s on 16 vCPUs (AMD EPYC).", "pydefect, finite-size charge corrections, 8 runs: 2 to 4 s each on 4 vCPUs, summing to 22 s.", "Its runs, timed or not, include those on the perfect crystal, and the semilocal search for the defect's structures."]}}